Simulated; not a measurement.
{"title": "Selective deposition: HfCl₄ [hafnium tetrachloride] on a layer of the inhibitor SiMe₂(nOct)(NMe₂) [(dimethylamino)dimethyl(octyl)silane] on amorphous SiO₂ with 4.1 OH per nm²", "layer": {"each_molecule_binds_by": "SiMe₂(nOct)(NMe₂) + H* → SiC₁₀H₂₃* + C₂H₇N", "molecules_in_the_full_cell": 4, "molecules_per_nm2": 2.8, "note": "The layer is taken as given here, whether or not it would form and last at a process's temperature."}, "notation": "A star marks what is bound to the surface, and an inhibitor's group is written as its formula in square brackets.", "series": [{"series": "Selective deposition: HfCl₄ [hafnium tetrachloride] on a layer of SiMe₂(nOct)(NMe₂) [(dimethylamino)dimethyl(octyl)silane] on each surface", "what_changes": "the surface"}, {"series": "Selective deposition: each precursor on a layer of SiMe₂(nOct)(NMe₂) [(dimethylamino)dimethyl(octyl)silane] on amorphous SiO₂ with 4.1 OH per nm²", "what_changes": "the precursor"}, {"series": "Selective deposition: HfCl₄ [hafnium tetrachloride] on a layer of each inhibitor on amorphous SiO₂ with 4.1 OH per nm²", "what_changes": "the inhibitor"}], "method": {"slab": "The slab was cut from a glass that the learned potential PET-MAD-S 1.6 quenched from the melt, and that r²SCAN+rVV10 relaxed to zero stress. Its lower part is held, and the cut bonds there are capped with H or OH. That potential chose which silanols to condense, and annealed the top, and r²SCAN+rVV10 then chose among several forms. Learned potentials proposed the layer's packing. For this record DFT relaxed all but the 34 held atoms of the slab's 233 (Si₃₃C₄₀H₁₀₀O₆₀), in a periodic cell of 12.05 by 12.04 Å at 91° (1.45 nm²) that is 35 Å high. Those atoms and that height are the full layer's.", "dft": "Plane-wave PAW DFT, with a cutoff of 540 eV (around which the plane waves fade out), the Γ point alone, Gaussian smearing of 0.01 eV and a dipole correction. Each gas is one molecule in a box, at the same cutoff. Structures were converged on r²SCAN+rVV10's own forces, to 0.05 eV/Å, or at worst 0.1, unless a doubt says otherwise, by our optimiser, in which a learned potential only chooses the next point. Each energy is then a single point with a search for lower electronic states, magnetic ones included. The values in HSE06-D3(BJ), optB88-vdW, rev-vdW-DF2 and ωB97M-V are such single points on r²SCAN+rVV10's structures, and not those methods' own minima or saddles.", "search": "The structures were proposed by the potential PET-MAD (PET-MAD-S 1.6, learned from r²SCAN without spin), with D3(BJ) added. For binding, the whole precursor was dropped on the layer from up to 26 starts, and the lowest were briefly annealed with the layer. A reaction's own start counts as bound too, unless the potential's way in to it has a hump that would hinder it. A lower start behind such a hump is noted, or listed as a reaction if it binds by over 1.8 eV. Each search's energies count from the lowest, in DFT, of a few forms of the layer alone, among them any lower one that it had itself made. These reactions were searched, unless a note says otherwise: the sort that is fastest on the clean face and up to two others, at the roomiest places that the layer leaves, and the likeliest of a few sorts of attack on the inhibitor. For each, the precursor was lowered into the layer from up to 26 starts, held with its bonds half made, and annealed. The lowest structures were climbed to saddles, or scanned along those bonds. Where the top was low, the precursor was also drawn back out by stages, to look for a higher point on its way in. DFT then converged the best path's top and its products, but didn't follow the path between them. A saddle has a negative curvature in DFT along the reacting bonds, and may have soft unstable motions besides. Where none was reached, the top is a structure that springs held, without the springs' energy, which can lie above or below the true saddle. Where the way in has a top too, the values are for the one whose free energy at 500 K is estimated to be higher, and each rate takes whichever is higher by its own method and temperature. A second learned potential also annealed some of the best structures, and its structure is used where DFT found that clearly lower. Where that had lowered a saddle much, its products were also relaxed from there, and are given if they're clearly lower. A lower pose or path, or another reaction altogether, may exist.", "states": "All of these are r²SCAN+rVV10's, unless a key names another method. An atom's number is its place in the cell, and a bonded neighbour is any atom within about 1.3 times the sum of the covalent radii, which at a saddle can be a mere contact. Energies count from the surface before the step, with any arriving gas far away. A slab's gap and edges are those of the whole thin slab at its k-points, surface states and underside included, so they aren't the material's own. The dipole is the whole cell's, and is positive where its positive end is on top. The room above a site is the mean distance to the inhibitors' nearest heavy atom from points 1.5, 3 and 4.5 Å above it, each counted up to 6 Å. Positions are those of the precursor and the atoms that hold it, with the vacuum along +z.", "rates": "Rates are by transition-state theory, from each named method's energies on r²SCAN+rVV10's structures, with a value for each temperature. The spread is the range of the methods' logarithms. rev-vdW-DF2 and optB88-vdW are close kin, so their agreement shows little. Gases are ideal, with their translation, rigid rotation, symmetry number and spin. Calculated vibrations are r²SCAN+rVV10's harmonic ones, of the whole molecule and of the surface's light atoms that it engages. A small imaginary one counts as real, and any under 50 cm⁻¹ is raised to that. Vibrations from the clean face are r²SCAN+rVV10's harmonic ones for the same sort of state without the inhibitor, so they leave out any entropy that crowding takes. Estimated vibrations come from a rule of ours, which turns a gas's rigid motions into soft vibrations and is fitted to calculated ones, so their prefactors are only typical ones. On 919 calculated states, most of them outside that fit, it misses the free energy's thermal part by 12% on average (about 13-fold in a rate at 280 °C), and by far more with bulky ligands, so it's shifted to match a like calculated state where there is one. Every site is taken to cover 0.2 nm², to match the calculated one, to ignore its neighbours and to trap each molecule that strikes it while it's empty. Desorption follows from that by detailed balance. “At once” marks a constant over kT/h, about 10¹³ s⁻¹, where this theory fails and no spread is given. A reaction's rate is how fast an unreacted site is converted for good, if that were its only reaction. A product can fall back until its by-product leaves, or until a further step uses it up, which is assumed to take a second. Only the time that a site spends unreacted is counted, so a rate can exceed that step's. The rate includes the wait for a molecule, so it can't exceed the collisions, and methods that all reach that limit may still differ on the barrier. Tunnelling, other conformers and a weakly bound molecule's free gliding are left out, so the spread isn't the whole error. These are single steps on an ideal face, and not rates of growth."}, "known_errors": ["This method's transition states missed our check against measurements: r²SCAN+rVV10 put 18 of 19, mostly of small molecules on silicon and metals, lower against the gas than experiments do, and was off by 0.38 eV on average (76% of their mean size, or 3.7 decades in a rate at 250 °C), and rev-vdW-DF2 by 0.30 eV (59%). A second check judged r²SCAN+rVV10's mean errors by pass marks that we fixed beforehand. Its measurements are mostly of small molecules, and its desorptions mostly of weakly bound ones, near 200 K. The 55 free-energy barriers to desorption from metals were 22% off, mostly too high, which passes, but is no better than guessing one value for all (rev-vdW-DF2 was 30% off, mostly too low, and misses). Without Au and Ag r²SCAN+rVV10's error is 32%, which would miss. The 31 on bare oxides and graphite were 18% off, which passes (rev-vdW-DF2 was 29% off, and misses). The 20 prefactors of desorption were 1.5 decades off, mostly too high, which only just passes, but is no better than guessing one value for all. The 16 free-energy barriers to a first reaction on metals were 26% off, mostly too low, which misses (rev-vdW-DF2 was 26% off, mostly too low, and misses). The 14 free-energy barriers to a layer's decomposition on metals were 51% off, mostly too high, which misses, and is no better than guessing one value for all (rev-vdW-DF2 was 50% off, and misses). The worst was four times too high, in a perfect layer that left its fragments no free site, and 3 more layers gave no value. The 10 chances that a precursor reacts at a collision were 4.2 decades off, too high in 8, which misses, and is no better than guessing one value for all (rev-vdW-DF2 was 4.0 decades off, too high in 8, and misses). About half of those references are our estimates from the dose that saturates a face, whereas the calculation is for its best site. The 12 chances that H₂ or CH₄ reacts at a collision with a metal were 1.6 decades off, too high in 12, which passes (rev-vdW-DF2 was 1.0 decades off, too high in 10, and passes). The 43 full layers' densities were 27% off, which misses. On metals the outcome was right for 42 of 43 molecules that react on heating, and 18 of 27 that leave whole, which misses. Another 5 of its slowest cases hadn't ended. No rate was checked for a precursor of Mo, Ru or Hf, on a native oxide, or for any precursor on a layer.", "The layer is one packing in a small periodic cell, on an ideal slab, and a missing molecule repeats in every cell. A real layer has a range of gaps, and boundaries and dirt, and can spread aside to make room. A co-reactant can also change it, as by hydrolysing a silane's remaining ligands. So these numbers don't say whether a real film grows. No barrier in a layer has been checked against a measurement.", "Forty cases on layers were searched again, from another seed and with twice the effort. In r²SCAN+rVV10, 76 bound states moved by 0.06 eV on average (5% of the binding), and three were lower by 0.2 to 0.9 eV. 126 reactions' tops moved by 0.15 eV (13% of their mean distance from the gas's level): 12 were lower by 0.2 to 1.3 eV, and 14 higher by 0.2 to 1.0. So the fastest rate at 250 °C moved over a hundredfold on 17 of 75 faces. Both searches share their potentials and their rules for sites, and can miss the same path.", "Outside the rates, energies are electronic ones, extrapolated to no smearing, with no zero-point, thermal or entropy terms and no spin–orbit coupling. They hold for this slab and coverage, and the slab's size wasn't varied for this case.", "These are calculated steps on ideal slabs, and no forecast of whether or where a film grows, even where the methods agree. A rule that we built on such steps called 22 of 50 published cases of selective deposition rightly (44%), where always saying “no selectivity” gets 25.", "The SiO₂ slab isn't in its lowest form. The values here count from the slab as it was prepared, unless they say otherwise."], "doubts": ["This is one patch of 1.5 nm² of one glass, whose sites differ from each other and from other patches'. It has strained small rings, and hollows about 5 Å deep."], "on_the_full_layer": {"the_layer_alone": {"room_above_the_roomiest_site_Å": 2.6, "gap_eV": {"r²SCAN+rVV10": 5.37, "HSE06-D3(BJ)": 6.27}, "band_edges_from_the_vacuum_eV": {"r²SCAN+rVV10": {"highest_filled": -6.47, "lowest_empty": -1.09}, "HSE06-D3(BJ)": {"highest_filled": -7.09, "lowest_empty": -0.82}}, "dipole_e_Å": 0.16}, "binding": {"value": {"quantity": "adsorption energy of the whole precursor, which is negative where it binds", "eV": {"r²SCAN+rVV10": -0.66, "HSE06-D3(BJ)": -0.78, "optB88-vdW": -0.82, "rev-vdW-DF2": -0.57, "ωB97M-V": -0.74}, "agreement": "The slab's 5 methods with dispersion agree on the sign, and span 0.25 eV, or 38% of r²SCAN+rVV10's value."}, "held_by": "no bond or hydrogen bond, going by distances", "shortest_distances_Å": {"its Hf to an inhibitor's H": 3.43}, "height_of_its_Hf_above_the_undisturbed_layer's_highest_heavy_atom_Å": -2.6, "bader_charge_of_the_bound_molecule_e": 0.01}, "reactions": [{"sort": "exchange of its Cl with the face's O–H", "equation": "O–H* + HfCl₄ → O–HfCl₃* + HCl"}, {"sort": "an attack across the Si–O bond that anchors the inhibitor", "equation": "O–[C₁₀H₂₃Si]* + HfCl₄ → O–HfCl₃* + [C₁₀H₂₃Si]Cl"}], "rates": {"celsius": [150, 250, 350], "gas_pressure_Pa": 10, "log10_collisions_with_a_site_per_second": [4.2, 4.1, 4.1], "the_whole_molecule": {"vibrations": "estimated", "entropy_of_adsorption_J_per_mol_K_at_250_C_and_1_bar": -164, "desorption": {"log10_prefactor_per_second_at_250_C": 16.5, "arrhenius_activation_energy_eV_at_250_C": {"r²SCAN+rVV10": 0.54, "rev-vdW-DF2": 0.45, "optB88-vdW": 0.71, "HSE06-D3(BJ)": 0.67, "ωB97M-V": 0.63}, "log10_rate_constant_per_second": {"r²SCAN+rVV10": [10.0, 11.2, 12.1], "rev-vdW-DF2": [11.0, 12.1, 12.8], "optB88-vdW": [8.0, 9.7, 10.7], "HSE06-D3(BJ)": [8.5, 10.0, 11.1], "ωB97M-V": [9.0, 10.4, 11.4], "spread": [3.0, 2.4, 2.1]}}, "log10_share_of_sites_taken_if_it_did_not_react": {"r²SCAN+rVV10": [-5.8, -7.1, -8.0], "rev-vdW-DF2": [-6.9, -8.0, -8.7], "optB88-vdW": [-3.9, -5.5, -6.7], "HSE06-D3(BJ)": [-4.3, -5.9, -7.0], "ωB97M-V": [-4.8, -6.3, -7.3], "spread": [3.0, 2.5, 2.0]}}, "reactions": [{"equation": "O–H* + HfCl₄ → O–HfCl₃* + HCl"}, {"equation": "O–[C₁₀H₂₃Si]* + HfCl₄ → O–HfCl₃* + [C₁₀H₂₃Si]Cl, where the inhibitor's group is in square brackets", "vibrations": "estimated", "over_its_transition_state_from_the_bound_molecule": {"log10_prefactor_per_second_at_250_C": 11.6, "log10_rate_constant_per_second": {"r²SCAN+rVV10": [-13.9, -9.1, -5.7], "rev-vdW-DF2": [-16.3, -10.9, -7.3], "optB88-vdW": [-15.8, -10.6, -7.0], "HSE06-D3(BJ)": [-16.2, -10.9, -7.3], "ωB97M-V": [-10.8, -6.5, -3.6], "spread": [5.5, 4.4, 3.7]}}, "log10_rate_per_site_per_second_if_it_were_the_only_reaction": {"r²SCAN+rVV10": [-19.8, -16.2, -13.7], "rev-vdW-DF2": [-23.1, -18.9, -16.0], "optB88-vdW": [-19.7, -16.1, -13.7], "HSE06-D3(BJ)": [-20.5, -16.8, -14.2], "ωB97M-V": [-15.6, -12.9, -10.9], "spread": [7.5, 6.0, 5.1]}}]}}, "on_the_layer_with_one_molecule_missing": {"the_layer_alone": {"room_above_the_roomiest_site_Å": 3.8, "gap_eV": {"r²SCAN+rVV10": 5.16, "HSE06-D3(BJ)": 6.06}, "band_edges_from_the_vacuum_eV": {"r²SCAN+rVV10": {"highest_filled": -6.56, "lowest_empty": -1.4}, "HSE06-D3(BJ)": {"highest_filled": -7.19, "lowest_empty": -1.13}}, "dipole_e_Å": -0.08}, "binding": {"value": {"quantity": "adsorption energy of the whole precursor, which is negative where it binds", "eV": {"r²SCAN+rVV10": -0.96, "HSE06-D3(BJ)": -1.08, "optB88-vdW": -0.95, "rev-vdW-DF2": -0.73, "ωB97M-V": -1.07}, "agreement": "The slab's 5 methods with dispersion agree on the sign, and span 0.35 eV, or 36% of r²SCAN+rVV10's value."}, "held_by": "bonding of its Hf to the face's O", "shortest_distances_Å": {"its Hf to the face's O": 2.25}, "height_of_its_Hf_above_the_undisturbed_layer's_highest_heavy_atom_Å": -5.9, "bader_charge_of_the_bound_molecule_e": -0.06, "notes_on_the_results": {"doubts": ["The search met a form of the layer that lies 0.50 eV below the one that it was given, and its energies count from that."]}}, "reactions": [{"sort": "exchange of its Cl with the face's O–H", "equation": "O–H* + HfCl₄ → O–HfCl₃* + HCl"}, {"sort": "an attack across the Si–O bond that anchors the inhibitor", "equation": "O–[C₁₀H₂₃Si]* + HfCl₄ → O–HfCl₃* + [C₁₀H₂₃Si]Cl", "outcome": "DFT converged a saddle. On the way in between the inhibitors, the potential found no hump that lay above both its own top of the reaction and a level 1.1 eV under the gas.", "doubts": ["Some of these results are doubtful; see the notes after them."], "values": [{"quantity": "energy of the saddle, from the layer and the gas apart", "eV": {"r²SCAN+rVV10": 1.16, "HSE06-D3(BJ)": 1.17, "optB88-vdW": 1.13, "rev-vdW-DF2": 1.34, "ωB97M-V": 0.92}, "agreement": "The slab's 5 methods with dispersion agree on the sign, and span 0.42 eV, or 36% of r²SCAN+rVV10's value."}, {"quantity": "barrier, from the bound precursor to the saddle", "eV": {"r²SCAN+rVV10": 2.13, "HSE06-D3(BJ)": 2.25, "optB88-vdW": 2.08, "rev-vdW-DF2": 2.07, "ωB97M-V": 1.99}, "agreement": "The slab's 5 methods with dispersion span 0.26 eV, or 12% of r²SCAN+rVV10's value."}, {"quantity": "reaction energy with all the products on the surface, from the layer and the gas apart", "eV": {"r²SCAN+rVV10": -0.17, "HSE06-D3(BJ)": -0.16, "optB88-vdW": -0.11, "rev-vdW-DF2": 0.14, "ωB97M-V": -0.39}, "agreement": "The slab's 5 methods with dispersion disagree on the sign, and span 0.53 eV, or 312% of r²SCAN+rVV10's value."}, {"quantity": "reaction energy with its last product in the gas, from the layer and the gas apart", "eV": {"r²SCAN+rVV10": 0.57, "HSE06-D3(BJ)": 0.57, "optB88-vdW": 0.94, "rev-vdW-DF2": 0.66, "ωB97M-V": 0.61}, "agreement": "The slab's 5 methods with dispersion agree on the sign, and span 0.37 eV, or 65% of r²SCAN+rVV10's value."}], "states": [{"state": "the reaction's top", "energy_eV": 1.16, "lengths_Å": {"Si167–Cl202": 2.66, "Hf201–O93": 2.12, "Si167–O93": 2.28, "Hf201–Cl202": 2.47}, "height_of_its_Hf_above_the_undisturbed_layer's_highest_heavy_atom_Å": -6.4, "bonded_neighbours_Å": {"O93": "Si72 1.64, Si167 2.28, Hf201 2.12", "Si167": "C168 1.84, C172 1.86, C183 1.87, O93 2.28, Cl202 2.66", "Hf201": "O93 2.12, O96 2.26, Cl203 2.35, Cl205 2.39, Cl204 2.41, Cl202 2.47", "Cl202": "Hf201 2.47, Si167 2.66"}, "bader_charges_e": {"O93": -1.55, "Si167": 2.82, "Hf201": 2.56, "Cl202": -0.66}, "gap_eV": {"r²SCAN+rVV10": 4.28, "HSE06-D3(BJ)": 5.22}, "dipole_e_Å": -0.67}, {"state": "the products on the surface", "energy_eV": -0.17, "lengths_Å": {"Si167–Cl202": 2.18, "Hf201–O93": 1.96, "Si167–O93": 3.6, "Hf201–Cl202": 2.7}, "height_of_its_Hf_above_the_undisturbed_layer's_highest_heavy_atom_Å": -6.5, "bonded_neighbours_Å": {"O93": "Si72 1.62, Hf201 1.96", "Si167": "C172 1.85, C168 1.85, C183 1.85, Cl202 2.18", "Hf201": "O93 1.96, O96 2.31, Cl203 2.35, Cl205 2.36, Cl204 2.43, Cl202 2.70", "Cl202": "Si167 2.18, Hf201 2.70"}, "bader_charges_e": {"O93": -1.49, "Si167": 2.91, "Hf201": 2.55, "Cl202": -0.77}, "gap_eV": {"r²SCAN+rVV10": 4.35, "HSE06-D3(BJ)": 5.37}, "dipole_e_Å": -0.52}, {"state": "the surface without what leaves", "energy_eV": 0.57, "lengths_Å": {"Hf201–O93": 1.92}, "height_of_its_Hf_above_the_undisturbed_layer's_highest_heavy_atom_Å": -6.8, "bonded_neighbours_Å": {"O93": "Si72 1.61, Hf201 1.92", "Hf201": "O93 1.92, O96 2.36, Cl205 2.32, Cl203 2.33, Cl204 2.39"}, "bader_charges_e": {"O93": -1.47, "Hf201": 2.53}, "gap_eV": {"r²SCAN+rVV10": 4.43, "HSE06-D3(BJ)": 5.44}, "dipole_e_Å": -0.49}], "notes_on_the_results": {"doubts": ["Its saddle wasn't followed down to the reactants and the products.", "The search met a form of the layer that lies 0.50 eV below the one that it was given, and its energies count from that."]}}], "rates": {"celsius": [150, 250, 350], "gas_pressure_Pa": 10, "log10_collisions_with_a_site_per_second": [4.2, 4.1, 4.1], "the_whole_molecule": {"vibrations": "estimated", "entropy_of_adsorption_J_per_mol_K_at_250_C_and_1_bar": -183, "desorption": {"log10_prefactor_per_second_at_250_C": 17.5, "arrhenius_activation_energy_eV_at_250_C": {"r²SCAN+rVV10": 0.96, "rev-vdW-DF2": 0.72, "optB88-vdW": 0.95, "HSE06-D3(BJ)": 1.07, "ωB97M-V": 1.06}, "log10_rate_constant_per_second": {"r²SCAN+rVV10": [6.1, 8.3, 9.7], "rev-vdW-DF2": [8.8, 10.5, 11.6], "optB88-vdW": [6.2, 8.4, 9.8], "HSE06-D3(BJ)": [4.7, 7.2, 8.8], "ωB97M-V": [4.8, 7.3, 8.9], "spread": [4.1, 3.3, 2.8]}}, "log10_share_of_sites_taken_if_it_did_not_react": {"r²SCAN+rVV10": [-1.9, -4.2, -5.7], "rev-vdW-DF2": [-4.7, -6.4, -7.5], "optB88-vdW": [-2.0, -4.2, -5.7], "HSE06-D3(BJ)": [-0.7, -3.1, -4.7], "ωB97M-V": [-0.8, -3.2, -4.8], "spread": [4.0, 3.3, 2.8]}}, "reactions": [{"equation": "O–H* + HfCl₄ → O–HfCl₃* + HCl"}, {"equation": "O–[C₁₀H₂₃Si]* + HfCl₄ → O–HfCl₃* + [C₁₀H₂₃Si]Cl, where the inhibitor's group is in square brackets", "vibrations": "estimated", "over_its_transition_state_from_the_bound_molecule": {"log10_prefactor_per_second_at_250_C": 13.1, "log10_rate_constant_per_second": {"r²SCAN+rVV10": [-12.8, -7.8, -4.5], "rev-vdW-DF2": [-12.0, -7.2, -4.0], "optB88-vdW": [-12.2, -7.4, -4.1], "HSE06-D3(BJ)": [-14.2, -9.0, -5.4], "ωB97M-V": [-11.1, -6.5, -3.3], "spread": [3.1, 2.5, 2.1]}}, "log10_rate_per_site_per_second_if_it_were_the_only_reaction": {"r²SCAN+rVV10": [-14.7, -12.0, -10.1], "rev-vdW-DF2": [-16.7, -13.6, -11.5], "optB88-vdW": [-14.3, -11.6, -9.8], "HSE06-D3(BJ)": [-14.9, -12.0, -10.2], "ωB97M-V": [-11.9, -9.7, -8.2], "spread": [4.8, 3.9, 3.3]}}]}}, "run_times": ["annealing of the layer with the learned potential PET-MAD and D3(BJ), 2 runs (200 to 233 atoms): 1,495 to 1,581 s each on 16 vCPUs (AMD EPYC).", "search for the precursor's poses on the layer with the learned potential PET-MAD and D3(BJ), 2 runs (205 to 238 atoms): 1,083 to 1,232 s each on 16 vCPUs (AMD EPYC).", "search for the precursor's reaction in the layer with the learned potential PET-MAD and D3(BJ), 4 runs (205 to 238 atoms): 3,832 to 6,199 s each on 16 vCPUs (AMD EPYC).", "r²SCAN+rVV10 relaxation of a molecule in the DFT code, with the learned potential PET-MAD choosing the steps, 2 runs (2 to 5 atoms): 15 to 19 s each on 8 vCPUs (AMD EPYC).", "r²SCAN+rVV10 single point of a molecule in the DFT code, with a search for lower electronic states, 2 runs (2 to 5 atoms): 16 to 35 s each on 8 vCPUs (AMD EPYC).", "r²SCAN+rVV10 relaxation, with the learned potential PET-MAD choosing the steps, 25 runs (170 to 238 atoms): 35 to 326 s each on 16 vCPUs (AMD EPYC, Intel Xeon).", "anneals by molecular dynamics, and relaxations with a learned potential, and not DFT, 6 runs (205 to 238 atoms): 155 to 240 s each on one shared H100.", "r²SCAN+rVV10 single point, with a search for lower electronic states, 16 runs (170 to 238 atoms): 79 to 367 s each on 16 vCPUs (AMD EPYC, Intel Xeon).", "r²SCAN+rVV10 search for a saddle in the DFT code, with the learned potential PET-MAD choosing the steps, 8 runs (205 to 238 atoms): 79 to 1,117 s each on 16 vCPUs (AMD EPYC, Intel Xeon).", "r²SCAN+rVV10 relaxation of a molecule in the DFT code, with the learned potential PET-MAD choosing the steps, 2 runs (35 atoms): 41 to 60 s each on 16 vCPUs (AMD EPYC).", "r²SCAN+rVV10 single point of a molecule in the DFT code, with a search for lower electronic states, 2 runs (35 atoms): 42 to 188 s each on 16 vCPUs (AMD EPYC, Intel Xeon).", "rev-vdW-DF2 single point, with a search for lower electronic states, 2 runs (200 to 233 atoms): 91 to 107 s each on 16 vCPUs (Intel Xeon).", "optB88-vdW single point, with a search for lower electronic states, 2 runs (200 to 233 atoms): 57 to 75 s each on 16 vCPUs (AMD EPYC).", "HSE06-D3(BJ) single point, with a search for lower electronic states, 2 runs (200 to 233 atoms): 235 to 636 s each on 16 vCPUs (AMD EPYC, Intel Xeon).", "ωB97M-V single point, with a search for lower electronic states, 2 runs (200 to 233 atoms): 1,474 to 1,689 s each on 16 vCPUs (Intel Xeon).", "rev-vdW-DF2 single point of a molecule in the DFT code, with a search for lower electronic states, 2 runs (2 to 5 atoms): 15 to 25 s each on 8 vCPUs (AMD EPYC).", "optB88-vdW single point of a molecule in the DFT code, with a search for lower electronic states, 2 runs (2 to 5 atoms): 11 to 25 s each on 8 vCPUs (AMD EPYC).", "HSE06-D3(BJ) single point of a molecule in the DFT code, with a search for lower electronic states, 2 runs (2 to 5 atoms): 14 to 31 s each on 8 vCPUs (AMD EPYC).", "ωB97M-V single point of a molecule in the DFT code, with a search for lower electronic states, 2 runs (2 to 5 atoms): 35 to 54 s each on 8 vCPUs (AMD EPYC).", "rev-vdW-DF2 single point of a molecule in the DFT code, with a search for lower electronic states, 2 runs (35 atoms): 27 to 28 s each on 16 vCPUs (AMD EPYC).", "optB88-vdW single point of a molecule in the DFT code, with a search for lower electronic states, 2 runs (35 atoms): 29 to 36 s each on 16 vCPUs (AMD EPYC).", "HSE06-D3(BJ) single point of a molecule in the DFT code, with a search for lower electronic states, 2 runs (35 atoms): 44 to 63 s each on 16 vCPUs (AMD EPYC).", "ωB97M-V single point of a molecule in the DFT code, with a search for lower electronic states, 2 runs (35 atoms): 100 to 448 s each on 16 vCPUs (AMD EPYC, Intel Xeon).", "rev-vdW-DF2 single points on 7 structures in the DFT code, with a search for lower electronic states, 2 runs (205 to 238 atoms): 629 to 676 s each on 16 vCPUs (Intel Xeon).", "optB88-vdW single points on 7 structures in the DFT code, with a search for lower electronic states, 2 runs (205 to 238 atoms): 406 to 610 s each on 16 vCPUs (AMD EPYC, Intel Xeon).", "HSE06-D3(BJ) single points on 7 structures in the DFT code, with a search for lower electronic states, 2 runs (205 to 238 atoms): 1,899 to 3,472 s each on 16 vCPUs (AMD EPYC, Intel Xeon).", "ωB97M-V single points on 7 structures in the DFT code, with a search for lower electronic states, 2 runs (205 to 238 atoms): 7,252 to 18,046 s each on 16 vCPUs (Intel Xeon).", "r²SCAN+rVV10 force constants by finite differences in the DFT code, 2 runs (200 to 205 atoms): 213 to 633 s each on 16 vCPUs (AMD EPYC).", "r²SCAN+rVV10 force constants by finite differences in the DFT code (5 atoms): 127 s on 8 vCPUs (AMD EPYC)."]}